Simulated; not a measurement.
{"formula": "Fe4Ir5Zn", "space_group": "P4/mmm", "property": "altermagnetism and spin splitting", "method": {"name": "r²SCAN", "program": "dft", "known_error": "Its classing of a given order agreed with a second analysis for all 137 antiferromagnets in our tests, so it is as sure as the calculated order and structure."}, "notes": ["These values belong to the calculated collinear order, which may well not be the real one, and another order would have others.", "The values leave out spin–orbit coupling.", "The remaining notes are on the crystal's structure and ground state.", "r²SCAN puts the magnetic metals Cr, Fe and Co too low in energy beside many of their compounds, so one that has been made can seem unstable, most of all where that element is among its competing phases.", "r²SCAN can give a metal moments that are too large, or that the real one lacks, and can choose the wrong order."], "caution": "The crystal's structure or ground state is in some doubt; see the notes after the results.", "structure": {"cell": {"a": 2.992, "c": 14.968}, "sites": [["Fe", "2g", 0, 0, 0.1003], ["Fe", "2g", 0, 0, 0.3011], ["Ir", "1c", 0.5, 0.5, 0], ["Ir", "2h", 0.5, 0.5, 0.1996], ["Ir", "2h", 0.5, 0.5, 0.3988], ["Zn", "1b", 0, 0, 0.5]], "relaxed_in": "r²SCAN", "starting_structure": "a calculated one from the Alexandria database"}, "values": {"is_altermagnet": false, "largest_spin_moment_within_a_sphere_μB": 3.38}, "ground_state": {"method": "r²SCAN", "program": "dft", "energy_above_hull_meV_per_atom": 11, "magnetic_order": "antiferromagnetic"}, "notes_on_the_results": {"notes": ["In the calculated order, spins are opposed in all of the Fe2–Fe2 pairs at 2.99 Å and in all of the Fe1–Fe1 pairs at 2.99 Å. An element's sites are numbered as they come in the structure. The real crystal's pattern can be another.", "It isn't an altermagnet, since a translation takes one spin's atoms to the other's, which makes the two spins' bands the same at every k-point. None of the orders that were searched is one.", "The remaining notes are on the crystal's structure and ground state.", "The crystal's relaxation moved far from the starting structure."]}}